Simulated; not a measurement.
{"compound": "Ti(C13H14Si)(NMe2)2", "formula": "C17H26N2SiTi", "g_per_mol": 334.4, "ligands_with_charges_guessed_from_their_bond_lengths": {"C13H14Si": "c1c[cH-]c([Si]2(c3cc[cH-]c3)CCC2)c1, bound by 10 C in the start", "NMe2": "C[N-]C, bound by 1 N in the start"}, "crystal": "This packing is hypothetical. The start is the measured structure of Zr(C13H14Si)(NMe2)2 (at 223 K, Peckham et al., 2001, doi:10.1021/om001023p; COD 4077259), with its Zr replaced by Ti. A real crystal of the compound, if there is one, may pack or join in another way, which would probably make it less volatile. As it's used here, it's in P-1 and is made of molecules, with 2 C17H26N2SiTi in a primitive cell.", "method": "Plane-wave PAW DFT in VASP 6.6.1, at 520 eV, without spin–orbit coupling. rev-vdW-DF2 relaxed the crystal, with its cell and in its starting symmetry unless a mode at Γ proved clearly unstable, and the free molecule. r²SCAN-D4, r²SCAN+rVV10 and, in all but the dearest crystals, PBE0-D4 are single points on those structures. The compound is taken to stay this crystal and to evaporate whole: melting, other crystal forms, the loss of a ligand and decomposition weren't calculated, so a value doesn't show that it can be sublimed. Each molecule is in a cube that keeps it over 9 Å from its images, with a dipole correction. The crystal's k-mesh is 2×2×1 for its energies, in a primitive cell of 7.9×8.0×14.4 Å. PBE0's exact exchange is cut off at 7 Å in both phases. No larger or smaller molecule was tried in the vapour. Its vibrations weren't calculated, so it has no vapour pressure, and the crystal's stability is untested.", "known_errors": ["In a check against measurements, rev-vdW-DF2 met our marks for enthalpies and temperatures, but missed our mark for changes between like compounds. They're mostly halides, carbonyls, cyclopentadienyls and β-diketonates, with no amide or alkoxide. Some vibrations, single points and gases' shapes were redone after its first scores.", "On 69 measured crystals the enthalpy's mean error was 13% in rev-vdW-DF2, 13% in r²SCAN-D4, 19% in r²SCAN+rVV10 and 11% in PBE0-D4, with biases of +8%, +3%, +17% and +3%. Part of that is the measurements', as two of one compound differ by 13% on average, in the 39 that have several. In rev-vdW-DF2 the change between 92 like pairs was off by 14 kJ/mol (81% of its mean size), with the right sign in 40 of the 53 changes of 10 kJ/mol or more.", "On 29, the kelvins at which a measured pressure is reached were off by 8%, 12%, 8% and 12%, in that order of methods, and the pressures by a mean 1.0, 1.6, 1.0 and 1.7 powers of ten. For the 16 metal-organics, hypothetical packings included, log10 of the calculated pressure over the measured one averaged +1.2, +1.9, +0.1 and +2.4, and 9 M(acac)3's entropies of sublimation were 12 to 20% too high, which r²SCAN+rVV10's high enthalpies offset.", "Hypothetical packings were off by 24% in 25 enthalpies and 15% in 6 temperatures, in rev-vdW-DF2. The worst temperature, ZrBr4's, was off by -44%.", "A second DFT program, our DFT code, repeated 44 early crystals' static energies on the same structures. It differed by a mean 1.5% in r²SCAN+rVV10, but was always lower in rev-vdW-DF2: by 4 to 7% for compounds with carbon, and by up to 18% for halides.", "In small crystals, 680 eV (six tested) or finer grids (five) moved the static energies by 0.6% at most. Another 3 Å on the least vacuum and the mesh's least repeat (eleven) moved them by up to 0.3%, or 2% in SbI3. A larger cell for the vibrations moved six crystals' entropies by up to 1.6%, and their lowest optical modes by up to 7%, but in 39 whose first cell had forces of over 0.04 eV/Å it moved the entropy by up to 6%, and in 17 of those a low mode by 10 to 58%. ", "For a random 30 early molecules of over 35 atoms, a longer search of the gas's shapes, from another seed, gained at most 0.6 kJ/mol (0.3% of the static energy). "], "spin": {"net_unpaired_electrons": "0", "about": "The lowest that was found in r²SCAN, for the molecule relaxed in each of its lower spins. It's held in both phases, with the crystal's molecules parallel.", "others_in_kJ_per_mol_above_it": {"2": 125}}, "sublimation": [{"change": "Ti(C13H14Si)(NMe2)2, crystal → Ti(C13H14Si)(NMe2)2, gas", "static_energy_kJ_per_mol": {"rev-vdW-DF2": 128.4, "r²SCAN-D4": 111.2, "r²SCAN+rVV10": 131.7, "PBE0-D4": 105.0, "range": "26.7 kJ/mol, 22% of their mean size"}, "enthalpy_at_298_K_kJ_per_mol_guessed_as_2RT_less": {"rev-vdW-DF2": 123.5, "r²SCAN-D4": 106.2, "r²SCAN+rVV10": 126.7, "PBE0-D4": 100.1, "range": "26.6 kJ/mol, 23% of their mean size"}}], "parts_of_the_first_static_energy_kJ_per_mol": {"parting_the_rigid_molecules_in_rev-vdW-DF2": 132.0, "their_relaxing_in_the_gas_in_rev-vdW-DF2": -3.5, "the_D4_term_of_r²SCAN-D4": 78.7, "the_D4_term_of_PBE0-D4": 126.6}, "in_rev-vdW-DF2": {"mean_bonds_Å": {"relaxed_crystal": {"Ti–N": 1.984, "Ti–C": 2.479}, "gas": {"Ti–N": 1.982, "Ti–C": 2.484}}, "crystal": {"density_g_per_cm3": 1.364, "short_contacts_between_molecules_Å": {"C···H": 2.64, "H···H": 2.18, "C···C": 3.42}, "space_group": "P-1", "hall_symbol": "-P 1", "cell_Å_and_degrees": [7.922, 8.023, 14.362, 94.475, 96.707, 114.913], "fractional_sites": "Ti 0.4444 0.8030 0.2158; Si 0.6635 0.7082 0.4024; N 0.3115 0.6312 0.0968; N 0.3891 0.0066 0.1724; C 0.1907 0.4335 0.0752; C 0.3650 0.6989 0.0085; C 0.4737 0.1964 0.2192; C 0.1998 0.9629 0.1253; C 0.8947 0.6656 0.5045; C 0.8010 0.7984 0.5263; C 0.7436 0.5210 0.4223; C 0.1411 0.6134 0.2660; C 0.2046 0.7945 0.3138; C 0.7416 0.8676 0.1428; C 0.7701 0.0378 0.1925; C 0.2729 0.5435 0.2983; C 0.3774 0.8390 0.3740; C 0.7239 0.7414 0.2090; C 0.7708 0.0189 0.2900; C 0.4179 0.6806 0.3677; C 0.7485 0.8356 0.3018; H 0.1349 0.3706 0.1365; H 0.2681 0.3580 0.0472; H 0.0694 0.4043 0.0188; H 0.2364 0.6571 0.9546; H 0.4527 0.6379 0.9780; H 0.4420 0.8509 0.0176; H 0.6229 0.2447 0.2494; H 0.4003 0.2134 0.2785; H 0.4633 0.2920 0.1693; H 0.1253 0.8166 0.0934; H 0.2055 0.0509 0.0685; H 0.1126 0.9903 0.1742; H 0.9252 0.6025 0.5659; H 0.0281 0.7408 0.4780; H 0.8970 0.9449 0.5508; H 0.7065 0.7467 0.5788; H 0.6419 0.4017 0.4505; H 0.8015 0.4700 0.3667; H 0.0149 0.5420 0.2126; H 0.1351 0.8851 0.3045; H 0.7332 0.8379 0.0668; H 0.7841 0.1605 0.1603; H 0.2634 0.4068 0.2752; H 0.4652 0.9729 0.4175; H 0.6964 0.5964 0.1919; H 0.7906 0.1269 0.3469"}, "gas": {"Ti(C13H14Si)(NMe2)2": {"search": "The learned potential OrbMol-v2 relaxed 24 shaken starts, with any groups turned, and no other isomer tried. DFT relaxed the shape that it has in the crystal's start, and the potential's lowest. They ended within 0.3 kJ/mol.", "ligand_atoms_at_bonding_distance": "Ti has 10 C and 2 N", "dipole_D": 0.52, "structure_Å": "Ti -0.374 -0.610 -0.411; Si 1.257 1.737 1.269; N -0.163 -1.808 -1.984; N -2.162 -1.304 0.060; C 1.067 -2.057 -2.710; C -1.285 -2.027 -2.880; C -3.401 -0.697 0.508; C -2.300 -2.750 0.181; C 1.864 3.850 2.131; C 0.827 2.842 2.735; C 2.750 2.889 1.267; C 1.415 -2.257 0.451; C 0.434 -2.252 1.457; C -0.645 1.011 -2.240; C -1.761 1.158 -1.395; C 1.941 -0.944 0.336; C 0.334 -0.932 1.965; C 0.511 1.360 -1.499; C -1.295 1.629 -0.130; C 1.305 -0.115 1.315; C 0.114 1.795 -0.196; H 1.955 -1.927 -2.081; H 1.175 -1.372 -3.583; H 1.084 -3.089 -3.120; H -1.279 -3.072 -3.256; H -1.245 -1.373 -3.781; H -2.239 -1.842 -2.370; H -3.381 0.396 0.455; H -3.625 -0.976 1.560; H -4.261 -1.052 -0.100; H -1.440 -3.271 -0.260; H -3.212 -3.088 -0.354; H -2.413 -3.070 1.239; H 2.423 4.431 2.882; H 1.346 4.567 1.475; H -0.188 3.231 2.891; H 1.192 2.420 3.685; H 3.582 2.477 1.861; H 3.156 3.313 0.339; H 1.695 -3.117 -0.153; H -0.166 -3.102 1.768; H -0.663 0.661 -3.269; H -2.791 0.939 -1.666; H 2.738 -0.629 -0.338; H -0.366 -0.598 2.731; H 1.536 1.306 -1.867; H -1.908 1.843 0.744"}}}, "run_times": ["r²SCAN single point on a molecule, to choose its spin, in VASP, 4 runs (47 atoms): 76 to 158 s each on 16 vCPUs (AMD EPYC).", "rev-vdW-DF2 relaxation of a molecule in VASP, 3 runs (47 atoms): 1,075 to 4,415 s each on 16 vCPUs (AMD EPYC, Intel Xeon).", "rev-vdW-DF2 relaxation of a crystal and its cell in VASP (94 atoms): 2,051 s on 16 vCPUs (AMD EPYC).", "single points on a crystal, up to r²SCAN+rVV10, in VASP (94 atoms): 312 s on 16 vCPUs (AMD EPYC).", "single points on a crystal, up to PBE0, in VASP (94 atoms): 1,113 s on 16 vCPUs (AMD EPYC).", "rev-vdW-DF2 single point on a molecule in its crystal's shape, in VASP (47 atoms): 155 s on 16 vCPUs (AMD EPYC).", "a search of a molecule's shapes, with the learned potential OrbMol-v2 (47 atoms): 215 s on 8 vCPUs (AMD EPYC).", "single points on a molecule, up to r²SCAN+rVV10, in VASP (47 atoms): 439 s on 16 vCPUs (AMD EPYC).", "single points on a molecule, up to PBE0, in VASP (47 atoms): 255 s on 16 vCPUs (AMD EPYC)."]}